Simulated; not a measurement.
{"formula": "Cd4Te3Se", "space_group": "R3m", "property": "point defect", "of": {"defect": "Cd vacancy", "site": ["Cd", "3a", 0, 0, 0.4948]}, "method": {"name": "r²SCAN+rVV10 supercell at one k-point, searched from several starting structures in PBEsol, corrected for its size, and set against HSE06's band edges", "program": "VASP 6.6.1, with our DFT code for the band edges and the permittivity, and pydefect 0.10.1 for the correction", "known_error": "This sort of defect wasn't checked systematically, but donors' levels deeper than 0.1 eV were 0.4 eV from measured ones on average, and anion vacancies' 0.6 eV; formation energies were 0.5 eV off for Schottky and Frenkel pairs, nearly all in halides, and a like calculation of neutral oxygen vacancies was 0.8 eV off."}, "notes": ["Charges from +4 to −2 were calculated, in a supercell of 56 atoms whose images lie 12.0 Å apart. There, at one mean-value k-point, away from Γ, VASP relaxed 29 defect structures with PBEsol, and then, with r²SCAN+rVV10, the best at each charge that the defect held. A relaxation stops, often at its first step in the second functional, once it is predicted to gain under 4 meV more in the first or 8 meV in the second, and that gain is counted. One that runs out of steps may have up to 50 meV left. The size correction (after Kumagai and Oba) uses a static permittivity of 10.5 to 10.6 by axis. Of three sites it is on the one that is lowest at a charge of −2, by 0.08 and 0.12 eV in PBEsol. Its other charges were started only there, and on another site its levels may differ. Of the four sites that Cd has, only three were calculated.", "At a charge of 0 or above, the vacancy's holes can bond the anions around it in many ways. So further starting structures brought those anions together, or moved one towards the empty site. The most promising new structures, if any, were also relaxed in r²SCAN+rVV10, and count where it finds them clearly lower. A still lower one isn't ruled out.", "The remaining notes are on the crystal's structure and ground state.", "Without spin–orbit coupling, a narrow gap in r²SCAN+rVV10 of a compound of Sb, Te, Hg or Tl can be too wide as well as too narrow.", "With spin–orbit coupling a gap in r²SCAN+rVV10 is usually too narrow, so it needn't be nearer the real one than the gap without."], "caution": "Some of these results are doubtful; see the notes after them.", "structure": {"cell": {"a": 4.536, "c": 44.43}, "sites": [["Cd", "3a", 0, 0, 0], ["Cd", "3a", 0, 0, 0.2473], ["Cd", "3a", 0, 0, 0.4948], ["Cd", "3a", 0, 0, 0.7424], ["Te", "3a", 0, 0, 0.184], ["Te", "3a", 0, 0, 0.4315], ["Te", "3a", 0, 0, 0.9364], ["Se", "3a", 0, 0, 0.6829]], "relaxed_in": "r²SCAN+rVV10", "starting_structure": "a calculated one from the Alexandria database"}, "values": {"host_band_gap_eV": 1.19, "stable_charges": [0, -1, -2], "transition_levels": [{"charges": "0/-1", "above_valence_band_eV": 0.31, "below_conduction_band_eV": 0.88}, {"charges": "-1/-2", "above_valence_band_eV": 0.47, "below_conduction_band_eV": 0.72}], "formation_energy_with_fermi_level_at_valence_band_top_eV": {"+4": 2.63, "+3": 2.08, "+2": 1.88, "+1": 2.09, "0": 1.74, "-1": 2.06, "-2": 2.52}, "formation_energy_with_fermi_level_in_mid_gap_eV": 1.33, "growth_for_these_energies": {"favours_the_defect": "most", "chemical_potentials_from_elements_at_0_K_eV": {"Cd": -1.03}, "in_equilibrium_with": ["the phases into which the crystal would decompose, in its place", "elemental Te", "solid CdTe from the Materials Project"]}, "opposite_growth": {"chemical_potentials_from_elements_at_0_K_eV": {"Cd": 0.0}, "in_equilibrium_with": ["the phases into which the crystal would decompose, in its place", "elemental Cd"], "adds_to_formation_energy_eV": 1.03}, "unpaired_electrons": {"0": 0, "-1": 1, "-2": 0}}, "ground_state": {"method": "r²SCAN+rVV10", "program": "our DFT code", "energy_above_hull_meV_per_atom": 14, "magnetic_order": "none"}, "notes_on_the_results": {"notes": ["Aligned by the mean electrostatic potential, HSE06's valence-band top lies 0.22 eV below r²SCAN+rVV10's, and its conduction-band bottom 0.21 eV above r²SCAN+rVV10's, whose gap is 0.76 eV with the supercell's settings. These values leave out spin–orbit coupling, which narrows the ground state's gap by 0.26 eV. Unless it is said below, a deep level stays put while those edges move, so its depth changes by that edge's shift.", "No positive state was found to be stable in the gap (though the crossing (+2/0) lies only 0.07 eV inside the valence band). At a charge of −1 the hole has a wide orbital made of the band's own states, so that hole's energy is counted from the valence-band top, and moves with it from r²SCAN to HSE06.", "At a charge of −2, its 4 nearest Te (at first 2.81 Å away) move about 0.35 Å inwards. At a charge of −1, with one unpaired electron and 37% of the atoms' spin on two Te, its 4 nearest Te (at first 2.81 Å away) move about 0.35 Å inwards. At a charge of 0, its 4 nearest Te (at first 2.81 Å away) move by 0.3 to 0.8 Å inwards, and two Te have formed a bond of 2.85 Å.", "At a charge of +2 it or the atoms near it can rearrange, but the best such structure that was found misses being stable by 0.14 eV where it comes nearest: one Te atom nearby moves 2.2 Å towards the site, and then has 2 Te at 2.78 to 2.81 Å and 1 Cd at 3.17 Å.", "These energies put the crystal 14 meV per atom above its competing phases of other formulas, which is within the functional's error, so it is taken as level with them, which narrows the chemical potentials' range or fixes them.", "The following capture's numbers are only for information, and aren't settled, since a carrier has a wide orbital, which so small a cell confines. At a charge of −1 the defect can capture an electron from the conduction-band bottom, which frees 0.72 eV. The atoms then move, by 2.3 amu^½ Å in mass-weighted distance, and give 0.11 eV to phonons, so the emission peaks at 0.61 eV. Of that relaxation, 0.06 eV is the correction for the cell's size, mostly for the ions' polarisation beyond it. The motion and its forces are only those within the cell. They relax too little within the cell for the phonons' energy to be told from noise, but by a classical estimate the band is 0.18 eV wide at half its height at 300 K. As it came, that energy is 16 meV, for a Huang–Rhys factor of 6.8, which is only for information. The two states' parabolas cross 0.86 eV up, which is the classical barrier to capture without light. Any error in HSE06's gap passes into these energies.", "At a charge of +1, where it isn't stable, the last carriers may be the band's own, which only so small a cell holds near the defect. The size correction reaches 1.8 eV, so the energy at a charge of +4 is less sure. The charge −1 is stable by only 0.08 eV, which is within this method's error, so it may not be stable at all. Only the nearest neighbours are listed, so longer bonds may be left out.", "The remaining notes are on the crystal's structure and ground state.", "Another structure of this formula, one from the Materials Project in space group Pmm2, lies 6 meV per atom below the crystal."]}, "run_times": {"this_property": ["Our DFT code, r²SCAN single point, 2 runs (8 atoms): 11 s (49 k-points) and 16 s (128 k-points) on 4 vCPUs (AMD EPYC).", "Our DFT code, r²SCAN single point with band energies, 3 runs (8 atoms, 100 k-points): from 12 s (bands at 3 k-points) to 24 s (bands at 59 k-points) on 4 vCPUs, summing to 59 s.", "Our DFT code, HSE06 single point (8 atoms, 100 k-points): 95 s on 16 vCPUs (AMD EPYC).", "Our DFT code, r²SCAN DFPT Γ-point phonons, permittivity and Born charges with their ground state (8 atoms, 100 k-points, 675-point k-mesh for the density and further k-points of its own for the field's response): 1.9 min on 16 vCPUs (AMD EPYC).", "pydefect, finite-size charge corrections, 31 runs: 2 to 3 s each on 4 vCPUs (AMD EPYC), summing to 69 s.", "Its runs, timed or not, include those on the perfect crystal, and any on an element, but not those behind its hull of competing phases."]}}